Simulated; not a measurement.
{"formula": "K3Au3Sb2", "space_group": "R-3m", "property": "electronic permittivity and Born charges", "method": {"name": "HSE06 perturbation theory, with the ions held, on the structure from r²SCAN+rVV10", "program": "dft", "known_error": "In our tests of HSE06 on 19 crystals without moments, the electronic permittivity was typically 2% from the measured one, and at worst 35% too low."}, "notes": ["Those differ slightly, which adds to the error of any difference between the runs, and can by itself fail a check.", "The indices and the reflectance, at normal incidence, hold well below the gap and above the vibrations, and the polarisability is by Clausius and Mossotti's relation. A single permittivity is a mean over directions, and the single index and the reflectance follow from the mean electronic permittivity. The principal indices are listed lowest first, and the birefringence is their spread.", "Tensors have x along a and y in the plane of a and b, and a Born tensor is that of the atom at its site's listed position, with a row for each direction of the field. An element's sites are numbered in the structure's order.", "The structure's stability wasn't tested in HSE06.", "The values leave out spin–orbit coupling.", "The remaining notes are on the crystal's structure and ground state.", "Without spin–orbit coupling, a narrow gap in r²SCAN+rVV10 of a compound of Sb, Te, Hg or Tl can be too wide as well as too narrow.", "With spin–orbit coupling a gap in r²SCAN+rVV10 is usually too narrow, so it needn't be nearer the real one than the gap without."], "caution": "Some of these results are doubtful; see the notes after them.", "values": {"electronic_permittivity": 9.09, "refractive_index": 3.01, "principal_refractive_indices": [2.815, 3.109, 3.109], "birefringence": 0.294, "reflectance_below_the_gap": 0.252, "electronic_polarisability_Å3_per_formula_unit": 41.0, "electronic_permittivity_tensor": [[9.67, 0, 0], [0, 9.67, 0], [0, 0, 7.93]], "born_charges_e": [{"site": "K1", "mean": 1.39, "tensor": [[1.26, 0, 0], [0, 1.26, 0], [0, 0, 1.66]]}, {"site": "K2", "mean": 1.13, "tensor": [[1.13, 0, 0], [0, 1.13, 0], [0, 0, 1.12]]}, {"site": "Au", "mean": 0.25, "tensor": [[-0.66, 0, 0], [0, 0.9, 1.93], [0, 0.36, 0.52]]}, {"site": "Sb", "mean": -2.2, "tensor": [[-1.94, 0, 0], [0, -1.94, 0], [0, 0, -2.73]]}]}, "structure": {"cell": {"a": 6.154, "c": 21.542}, "sites": [["K", "3a", 0, 0, 0], ["K", "6c", 0, 0, 0.4204], ["Au", "9d", 0.5, 0, 0.5], ["Sb", "6c", 0, 0, 0.2599]], "relaxed_in": "r²SCAN+rVV10", "starting_structure": "a measured one from the Crystallography Open Database"}, "ground_state": {"method": "r²SCAN+rVV10", "program": "dft", "energy_above_hull_meV_per_atom": 0, "magnetic_order": "none"}, "notes_on_the_results": {"notes": ["The field's first k-mesh was too coarse, so HSE06's response is from a finer one.", "Where the gap without exact exchange is narrow or closed, as it is here, HSE06's electronic permittivity can be far off."]}, "run_times": {"this_property": ["HSE06 single point (8 atoms, 36 k-points): 19 s on 16 vCPUs (AMD EPYC).", "HSE06 DFPT permittivity and Born charges with their ground state (8 atoms, 36 k-points): 7.3 min on 16 vCPUs (AMD EPYC).", "r²SCAN DFPT permittivity and Born charges with their ground state (8 atoms, 36 k-points): 1.7 min on 4 vCPUs (AMD EPYC).", "r²SCAN DFPT permittivity and Born charges with their ground state (8 atoms, 108 k-points, 7×7×7 k-mesh for the density and further k-points of its own for the field's response): 98 s on 16 vCPUs (AMD EPYC).", "HSE06 DFPT permittivity and Born charges with their ground state (8 atoms, 196 k-points, further k-points of its own for the field's response): 5.3 min on 32 vCPUs (AMD EPYC).", "Together these used 5.4 vCPU-hours."]}}